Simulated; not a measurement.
{"material": "amorphous P₁₀Se₇₇S₁₃", "family": "infrared chalcogenide glasses", "design": {"base": "Se", "second": "P", "second_percent": 10, "third": "S", "third_percent": 13, "fourth": null, "fourth_percent": 0}, "nominal_atomic_percent": {"P": 10.0, "S": 13.0, "Se": 77.0}, "method": "One cell of this glass, which learned potentials quenched from the melt and DFT then relaxed. One cell's values scatter about the glass's. The melts were cooled under a load, which was chosen to bring six trial glasses near their measured densities. So fast a quench leaves more disorder than a real glass has, and the composition may really crystallise or unmix. VASP then calculated the cells in r²SCAN+rVV10 at one k-point, without spin. A learned potential proposes how the ions follow a strain or a field, and directions in which it slides are pinned. That can leave one cell's modulus a fifth too high. The moduli are Voigt's averages, an upper bound. Neighbours are counted within 0.4 Å of the sum of their covalent radii but not across four-membered rings, and their means are over the atoms. The mean bond length averages each kind of bond's median. The formation energy is from the elements' crystals and molecules, with no correction. The electrons' responses are plain r²SCAN's. The spectrum is of independent electrons on a finer mesh, with the empty bands raised by HSE06's shift. Tauc's line is fitted where α is 100,000 to 400,000 per cm. The index is at 1550 nm, from that spectrum alone. The index leaves out the defects' absorption, below the Tauc gap or under 0.25 eV in r²SCAN. A nearly gapless cell's index can be a fifth from the others'.", "check_against_measurements": {"summary": "Against measurements on chalcogenide films and glasses, this method's mean error, and its root-mean-square error in a change, were: density 3% low and 4% (32 cases, and 1 with no value); Young's modulus 14% low and 20% (32 cases); index 7% high and 11% (18 cases); dielectric constant κ 4% high and 24% (8 cases, and 2 with no value); Tauc gap 22% low and 29% (27 cases). Over amorphous materials of all sorts, they were 1% high and 2% for 50 bond lengths, and 1% high and 13% for 53 coordination numbers. Between like materials the Tauc gap did no better than predicting no change. There were too few cases to judge dielectric constant κ. No formation energy or thermal conductivity was compared.", "properties": {"density": {"bar": "met", "least_change_taken_as_resolved": "10%"}, "Young's modulus": {"bar": "missed, with an error in a change of 20%, against a bar of 13% and 44% for predicting no change", "least_change_taken_as_resolved": "22%"}, "refractive index": {"bar": "missed, with an error in a change of 11%, against a bar of 3.5% and 22% for predicting no change", "least_change_taken_as_resolved": "13%"}, "mean bond length": {"bar": "missed, with an error in a change of 2.7% among films, against a bar of 2% and 22% for predicting no change", "least_change_taken_as_resolved": "4%"}, "mean coordination number": {"bar": "missed, with an error in a change of 13% (15% among films), against a bar of 10% and 69% for predicting no change", "least_change_taken_as_resolved": "17%"}}, "failed": {"Tauc gap, between like materials": "an error in a change of 29%, against a bar of 9% and 24% for predicting no change"}}, "atoms_in_the_cell": {"P": 10, "S": 13, "Se": 77}, "density_g_per_cm3": 3.7, "youngs_modulus_gpa": 11.858, "mean_coordination": 2.1, "mean_bond_length_angstrom": 2.299, "formation_energy_ev_per_atom": 0.063, "bulk_modulus_gpa": 9.767, "shear_modulus_gpa": 4.569, "failures": [], "structure_from_the_learned_potential": {"cubic_cell_side_angstrom": 14.471, "positions_angstrom": {"P": [[0.759, 0.21, 9.581], [10.922, 4.256, 12.552], [13.399, 2.253, 11.701], [1.832, 6.756, 14.101], [5.341, 1.974, 1.782], [13.762, 4.49, 0.08], [9.838, 12.826, 4.712], [8.459, 4.877, 0.306], [4.043, 0.171, 2.239], [11.843, 13.398, 1.247]], "S": [[2.7, 1.081, 3.634], [11.293, 2.29, 11.771], [2.712, 10.414, 3.144], [10.407, 12.671, 6.567], [13.042, 9.199, 9.288], [13.906, 13.943, 1.181], [0.062, 7.94, 14.358], [0.562, 12.69, 8.908], [2.673, 12.398, 0.27], [3.529, 7.475, 0.211], [11.125, 5.58, 10.92], [7.761, 12.983, 4.631], [4.549, 13.513, 5.664]], "Se": [[2.893, 5.604, 4.82], [1.378, 12.024, 13.073], [8.174, 0.862, 7.257], [5.44, 7.899, 5.698], [7.003, 7.277, 10.619], [10.303, 5.273, 5.532], [2.29, 9.384, 9.066], [6.356, 9.492, 10.138], [2.664, 0.208, 0.441], [3.739, 12.775, 7.555], [8.42, 7.513, 12.456], [6.258, 3.731, 8.553], [5.476, 12.838, 12.586], [9.62, 5.023, 9.394], [1.365, 4.95, 0.924], [4.356, 4.16, 9.807], [9.576, 7.39, 2.314], [6.939, 4.119, 5.435], [5.997, 1.724, 14.096], [8.371, 10.283, 9.236], [4.887, 6.969, 7.754], [14.024, 8.614, 12.312], [2.894, 11.718, 11.244], [1.36, 7.213, 3.946], [10.99, 0.238, 4.152], [10.579, 10.586, 11.499], [1.991, 9.25, 4.883], [12.089, 11.309, 13.098], [10.638, 3.303, 8.19], [10.715, 0.806, 1.893], [14.349, 5.148, 6.806], [12.196, 10.242, 4.033], [7.35, 1.275, 2.585], [10.096, 10.995, 3.352], [8.164, 5.954, 6.238], [2.577, 7.27, 8.238], [0.036, 1.575, 7.844], [13.394, 12.857, 7.41], [4.072, 2.535, 13.041], [10.452, 6.033, 0.534], [7.113, 6.645, 14.217], [13.52, 0.07, 11.14], [5.753, 12.472, 8.838], [7.494, 13.206, 13.751], [13.82, 10.684, 2.403], [8.719, 3.794, 12.771], [5.79, 5.73, 2.436], [13.127, 3.598, 5.482], [11.744, 10.944, 9.443], [9.674, 1.303, 8.991], [7.524, 4.293, 3.174], [4.823, 10.973, 3.335], [6.675, 9.88, 6.027], [13.523, 7.289, 6.369], [8.628, 9.214, 7.145], [5.91, 14.049, 10.584], [1.885, 6.149, 11.909], [11.94, 7.658, 8.095], [6.068, 1.368, 8.097], [11.327, 13.545, 13.503], [3.195, 9.384, 11.292], [8.144, 10.914, 13.912], [2.643, 0.535, 10.431], [6.094, 9.934, 14.433], [3.903, 4.465, 3.062], [14.168, 2.29, 13.838], [7.44, 13.343, 2.432], [14.336, 3.508, 10.275], [14.087, 6.428, 11.346], [10.979, 7.099, 4.143], [0.124, 14.421, 6.12], [14.111, 2.991, 3.459], [12.601, 4.219, 1.997], [4.114, 1.21, 5.349], [6.142, 9.36, 2.245], [4.932, 4.515, 12.057], [0.111, 12.833, 2.959]]}}, "structure_relaxed_by_dft": {"cubic_cell_side_angstrom": 14.51, "positions_angstrom": {"P": [[0.812, 0.282, 9.556], [10.931, 4.343, 12.497], [13.472, 2.372, 11.635], [1.753, 6.803, 14.199], [5.326, 1.893, 1.774], [13.745, 4.493, 0.099], [9.862, 12.819, 4.718], [8.401, 4.792, 0.231], [4.095, 0.032, 2.125], [11.936, 13.567, 1.254]], "S": [[2.826, 0.856, 3.664], [11.371, 2.371, 11.781], [2.605, 10.478, 3.193], [10.515, 12.489, 6.509], [13.138, 9.299, 9.364], [13.911, 14.346, 1.327], [14.46, 7.93, 14.433], [0.638, 12.791, 8.9], [2.445, 12.433, 0.224], [3.455, 7.498, 0.287], [11.132, 5.63, 10.845], [7.784, 12.946, 4.785], [4.662, 13.375, 5.775]], "Se": [[2.862, 5.68, 4.863], [1.319, 12.132, 12.939], [8.253, 0.92, 7.168], [5.301, 7.891, 5.759], [7.084, 7.183, 10.619], [10.268, 5.439, 5.492], [2.319, 9.329, 9.169], [6.536, 9.422, 10.077], [2.642, 0.202, 0.419], [3.91, 12.636, 7.688], [8.456, 7.479, 12.487], [6.479, 3.655, 8.704], [5.491, 12.812, 12.712], [9.675, 5.082, 9.27], [1.25, 5.023, 1.015], [4.523, 4.186, 9.84], [9.491, 7.342, 2.203], [6.946, 4.136, 5.495], [6.143, 1.709, 14.172], [8.544, 10.175, 9.151], [4.856, 6.813, 7.772], [13.993, 8.665, 12.386], [2.981, 11.851, 11.222], [1.301, 7.204, 3.895], [10.92, 0.252, 4.18], [10.587, 10.675, 11.546], [1.817, 9.265, 4.864], [11.942, 11.306, 13.316], [10.758, 3.377, 8.078], [10.514, 0.704, 1.903], [14.336, 5.288, 6.833], [12.239, 10.408, 3.849], [7.242, 1.192, 2.785], [10.148, 11.179, 3.134], [8.115, 6.063, 6.25], [2.59, 7.171, 8.464], [0.029, 1.64, 7.824], [13.578, 12.908, 7.322], [4.21, 2.514, 13.085], [10.419, 5.888, 0.5], [7.108, 6.62, 14.222], [13.62, 0.174, 11.134], [5.949, 12.41, 8.914], [7.429, 13.183, 14.006], [13.872, 10.948, 2.257], [8.749, 3.794, 12.695], [5.703, 5.67, 2.421], [13.135, 3.698, 5.54], [11.924, 11.094, 9.615], [9.896, 1.306, 8.785], [7.454, 4.277, 3.232], [4.742, 10.914, 3.419], [6.607, 9.843, 6.123], [13.536, 7.448, 6.38], [8.671, 9.183, 6.977], [6.043, 13.978, 10.697], [1.869, 6.224, 12.003], [11.96, 7.85, 8.105], [6.205, 1.311, 8.201], [11.427, 13.654, 13.563], [3.344, 9.532, 11.348], [8.12, 10.902, 14.205], [2.705, 0.608, 10.38], [6.028, 9.905, 0.018], [3.824, 4.443, 3.151], [14.339, 2.408, 13.734], [7.274, 13.283, 2.627], [14.362, 3.634, 10.195], [14.118, 6.491, 11.406], [10.884, 7.218, 4.046], [0.238, 0.018, 6.1], [14.16, 3.007, 3.558], [12.611, 4.022, 1.999], [4.234, 1.031, 5.377], [5.946, 9.243, 2.27], [5.022, 4.51, 12.11], [0.199, 13.014, 2.943]]}}, "run_times": ["melt and quench on a learned NEP in LAMMPS, and an anneal on PET-MAD-S 1.6, 6 runs (100 atoms): 872 to 1,520 s each on 4 vCPUs (AMD EPYC).", "r²SCAN+rVV10 relaxation in VASP, 6 runs (100 atoms): 655 to 2,177 s each on 16 vCPUs (AMD EPYC).", "r²SCAN response to a field in VASP, 2 runs (100 atoms): 1,219 to 3,023 s each on 16 vCPUs (AMD EPYC, Intel Xeon).", "r²SCAN+rVV10 force constants in VASP, 2 runs (100 atoms): 894 to 921 s each on 16 vCPUs (AMD EPYC).", "r²SCAN+rVV10 elastic constants in VASP, 6 runs (100 atoms): 582 to 1,234 s each on 16 vCPUs (AMD EPYC, Intel Xeon).", "HSE06 levels in VASP, 4 runs (100 atoms): 105 to 237 s each on 16 vCPUs (AMD EPYC).", "r²SCAN optical spectrum in VASP, 4 runs (100 atoms): 459 to 1,060 s each on 16 vCPUs (AMD EPYC, Intel Xeon).", "r²SCAN response to a field in VASP, with no result, 2 runs: 69 to 10,355 s each on 16 vCPUs (AMD EPYC)."]}